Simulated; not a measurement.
{"formula": "Sc5Si4", "space_group": "Pnma", "property": "orbital make-up of the electronic states", "method": {"name": "r²SCAN, with Löwdin's projections of the states", "program": "our DFT code", "known_error": "In our tests on 61 crystals, our DFT code and VASP agreed within 0.05 eV on a centre and 1 point on a share nine times in ten, but another choice of orbitals often changes a share by 10 to 60% of itself, and typically moves a centre by 0.1 eV, or by 0.3 for an early metal's d and 0.7 for a metal's p."}, "notes": ["Our DFT code projects the states on free atoms' orbitals, made orthogonal by Löwdin's method, and our own script averages over energy, so counts and shares are approximate.", "A shell's centre is the mean energy of the middle 80% of its filled states, over all its element's atoms, and its marks are the means around their 10% and 90% points. Its count includes its share of the bonds, so a formally empty shell has one too.", "Energies are from the Fermi level, and states are counted down to −17 eV. A shell may have gaps between its marks, so its centre is a mean and needn't be a level. Weight in a distant band can pull a mark far out, and the centre too.", "Densities of states are of both spins, and are converged to about 5%, except beside narrow peaks and in dips. Those at the Fermi level are averaged over about 0.1 eV, so beside a steep edge they take in its tail.", "The rest of the states lies in shells that aren't named, such as most elements' outer s, or in no orbital, as between the atoms. Most metals' empty p shells aren't projected on, so their neighbours' counts and shares take in part of that weight.", "The d shell of Sc is wide enough to take in part of the neighbours' states, so its weight in the filled states and at the Fermi level can be too high."], "caution": "The crystal's structure or ground state is in some doubt; see the notes after the results.", "values": {"filled_shells": {"Sc 3d": {"electrons_per_atom": 1.9, "centre_eV": -1.87, "lower_mark_eV": -5.7, "upper_mark_eV": -0.2}, "Si 3p": {"electrons_per_atom": 3.3, "centre_eV": -2.75, "lower_mark_eV": -5.4, "upper_mark_eV": -1.3}}, "states_at_the_fermi_level_per_eV_per_atom": 0.75, "mean_states_per_eV_per_atom_in_ranges_from_the_fermi_level": {"−1.5 to 0 eV": 0.49, "−0.3 to 0 eV": 0.77, "0 to 0.3 eV": 0.81, "0 to 1.5 eV": 0.63}, "shares_at_the_fermi_level_percent": {"Sc 3d": 80, "Si 3p": 11, "the rest": 9}, "states_at_the_fermi_level_per_eV_per_atom_of_its_element": {"Sc 3d": 1.09, "Si 3p": 0.18}}, "structure": {"cell": {"a": 6.923, "b": 13.661, "c": 7.217}, "sites": [["Sc", "4c", 0.1546, 0.25, -0.0064], ["Sc", "8d", -0.0177, 0.0972, 0.6818], ["Sc", "8d", 0.1746, 0.625, 0.8235], ["Si", "4c", 0.0259, 0.25, 0.3957], ["Si", "4c", 0.2778, 0.25, 0.6338], ["Si", "8d", 0.1568, 0.0395, 0.0305]], "relaxed_in": "r²SCAN", "starting_structure": "a calculated one from the Materials Project"}, "ground_state": {"method": "r²SCAN", "program": "our DFT code", "energy_above_hull_meV_per_atom": 21, "magnetic_order": "ferromagnetic", "kind_of_order_is_decided_in_this_method": false}, "notes_on_the_results": {"notes": ["Within 1.5 eV of the Fermi level the density of states, per eV and atom and averaged over about 0.1 eV, is highest (1.01) at the lower end of that range. Within 1.5 eV of the Fermi level it is lowest (0.050) at −0.70 eV.", "The remaining notes are on the crystal's structure and ground state.", "The magnetic order is undecided, since the lowest states are too close to rank with confidence. DFT often gives a metal weak moments that the real one lacks, so this one's may not be real."]}, "run_times": {"this_property": ["Our DFT code, r²SCAN single point with density of states (36 atoms, 75 k-points, 450-point k-mesh for the density of states, spin-polarised): 4.7 min on 16 vCPUs (AMD EPYC)."]}}